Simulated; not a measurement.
{"formula": "C11H12O5N2", "space_group": "P1", "property": "orbital make-up of the electronic states", "method": {"name": "r²SCAN+rVV10, with Löwdin's projections of the states", "program": "our DFT code", "known_error": "In our tests on 61 crystals, our DFT code and VASP agreed within 0.05 eV on a centre and 1 point on a share nine times in ten, but another choice of orbitals often changes a share by 10 to 60% of itself, and typically moves a centre by 0.1 eV, or by 0.3 for an early metal's d and 0.7 for a metal's p."}, "notes": ["Our DFT code projects the states on free atoms' orbitals, made orthogonal by Löwdin's method, and our own script averages over energy, so counts and shares are approximate.", "A shell's centre is the mean energy of the middle 80% of its filled states, over all its element's atoms, and its marks are the means around their 10% and 90% points. Its count includes its share of the bonds, so a formally empty shell has one too.", "What a shell has below the lowest energy that is counted, as in the 2s bands of N, O and F, is left out, so its count can be short.", "Energies are from the valence-band top, and states are counted down to −12 eV. A shell may have gaps between its marks, so its centre is a mean and needn't be a level. Weight in a distant band can pull a mark far out, and the centre too.", "The shares of the highest filled and the lowest empty state are means over any states that are degenerate with them. Those within 0.3 eV can differ, since a flatter band nearby can outweigh that state.", "The rest of the states lies in shells that aren't named, such as most elements' outer s, or in no orbital, as between the atoms.", "The remaining notes are on the crystal's structure and ground state.", "In a crystal of molecules, the gap in r²SCAN+rVV10 was typically 35 to 45% narrower than by G₀W₀ in our tests."], "structure": {"cell": {"a": 4.817, "b": 6.034, "c": 9.695, "alpha": 99.78, "beta": 100.5, "gamma": 89.76}, "sites": [["C", "1a", 0, 0, 0], ["C", "1a", 0.0086, 0.8931, 0.4697], ["C", "1a", 0.0332, 0.8547, 0.2182], ["C", "1a", 0.1265, 0.0036, 0.1406], ["C", "1a", 0.1791, 0.9349, 0.6172], ["C", "1a", 0.4535, 0.5223, 0.9334], ["C", "1a", 0.5161, 0.4119, 0.5552], ["C", "1a", 0.5871, 0.4037, 0.7104], ["C", "1a", 0.6842, 0.693, 1.0082], ["C", "1a", 0.7794, 0.8483, 0.9351], ["C", "1a", 0.8165, 0.698, 0.1501], ["H", "1a", 0.067, 0.1197, 0.9404], ["H", "1a", 0.1057, 0.0893, 0.6744], ["H", "1a", 0.1358, 0.7978, 0.6714], ["H", "1a", 0.2906, 0.1275, 0.1936], ["H", "1a", 0.2527, 0.566, 0.966], ["H", "1a", 0.3704, 0.8958, 0.3878], ["H", "1a", 0.2885, 0.4064, 0.5171], ["H", "1a", 0.4051, 0.9467, 0.6181], ["H", "1a", 0.5083, 0.3545, 0.9553], ["H", "1a", 0.5987, 0.5708, 0.5364], ["H", "1a", 0.6167, 0.2753, 0.496], ["H", "1a", 0.6812, 0.8498, 0.8256], ["O", "1a", 0.3998, 0.5164, 0.7824], ["O", "1a", 0.4801, 0.4764, 0.2056], ["O", "1a", 0.748, 0.8777, 0.4478], ["O", "1a", 0.7879, 0.3126, 0.7695], ["O", "1a", 0.9162, 0.4387, 0.3013], ["N", "1a", 0.1561, 0.8751, 0.3626], ["N", "1a", 0.7329, 0.5269, 0.2258]], "relaxed_in": "r²SCAN+rVV10", "starting_structure": "a measured one from the Crystallography Open Database"}, "values": {"filled_shells": {"C 2p": {"electrons_per_atom": 2.7, "centre_eV": -4.7, "lower_mark_eV": -8.8, "upper_mark_eV": -1.1}, "H 1s": {"electrons_per_atom": 0.6, "centre_eV": -5.04, "lower_mark_eV": -9.2, "upper_mark_eV": -2.9}, "O 2p": {"electrons_per_atom": 4.5, "centre_eV": -3.34, "lower_mark_eV": -7.9, "upper_mark_eV": -0.7}, "N 2p": {"electrons_per_atom": 2.8, "centre_eV": -6.32, "lower_mark_eV": -9.8, "upper_mark_eV": -0.7}}, "shares_within_0.3_eV_of_the_valence_band_top_percent": {"C 2p": 56, "N 2p": 24, "O 2p": 17, "H 1s": 2, "the rest": 1}, "shares_within_0.3_eV_of_the_conduction_band_bottom_percent": {"O 2p": 45, "N 2p": 29, "C 2p": 22, "H 1s": 1, "the rest": 3}, "shares_of_the_highest_filled_state_percent": {"C 2p": 64, "N 2p": 18, "O 2p": 15, "H 1s": 2, "the rest": 1}, "shares_of_the_lowest_empty_state_percent": {"O 2p": 44, "N 2p": 27, "C 2p": 25, "H 1s": 1, "the rest": 3}}, "ground_state": {"method": "r²SCAN+rVV10", "program": "our DFT code", "energy_above_hull_meV_per_atom": 306, "magnetic_order": "none"}, "notes_on_the_results": {"notes": ["The remaining notes are on the crystal's structure and ground state.", "Its volume ends 5% smaller than in the measured structure from which it began. The calculation leaves out thermal and zero-point expansion."]}, "run_times": {"this_property": ["Our DFT code, r²SCAN+rVV10 single point with density of states (30 atoms, 90 k-points, 720-point k-mesh for the density of states): 78 s on 16 vCPUs (AMD EPYC)."]}}